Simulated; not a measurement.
{"step": "SiH2F* → SiHF* + H*", "face": "Rh(211)", "about": "Part of a network of reactions for the thermal atomic layer deposition of Rh on itself. The slab was cut from the crystal at rev-vdW-DF2's lattice (a = 3.811 Å), and is 8.4 Å thick, with its lowest 50% of atoms held. It has (111) terraces three atoms wide, between (100) steps. In rev-vdW-DF2's tests of this slab with Cl, CO and an adatom, a finer k-mesh than the energies' moved an energy of adsorption by up to 0.02 eV (1.3%), a wider cell (where the site was the same) by 0.006 eV (0.4%), and more held layers by 0.03 eV (1.7%), where the percentages are of those energies' mean size. The clean slab has no moment in rev-vdW-DF2, but r²SCAN+rVV10 has a magnetic state that is 2 meV an atom lower, which isn't used.", "method": "Plane-wave PAW DFT in our DFT code. rev-vdW-DF2 made the structures and vibrations, from starts that learned potentials proposed, and r²SCAN+rVV10, optB88-vdW and RPBE are single points on those structures. optB88-vdW is close kin to rev-vdW-DF2, so their agreement shows little, and RPBE has no dispersion, so it binds large fragments too weakly. A star marks what is adsorbed. Each fragment is alone in its cell on a clean face, where a film that grows is crowded and rough. Energies are electronic, with no zero-point energy unless they say so. The slab is Rh72, with its lowest 36 atoms held, in a cell of 1.07 nm² by 25 Å, with a dipole correction. Its k-mesh is 2×2 shifted for structures and 3×3 for energies, which are extrapolated from a Gaussian smearing of 0.2 eV. Each energy had a search for lower electronic states. rev-vdW-DF2's also tested for a magnet, and the other methods have spin only where it found one. Wavenumbers are with the slab held still, so by the reduced mass the stretch of a bond to one of its atoms is too low, by up to about half where that atom is much the lighter. Reactants and products are each at their lowest found, and apart, from runs that aren't among those timed here. Atoms count as bonded within 1.22 times the sum of their covalent radii plus 0.1 Å, and hollows of different stacking aren't told apart.", "search": "The learned potential PET-MAD began 18 scans and 40 guesses with the bonds half made, and refined the lowest, which it also tried at 24 other places. Another learned potential climbed from 32 copies of the lowest tops. DFT tried 2 of the lowest paths, and a lower one may exist. Moves between sites and conformers are taken to be faster than the step. One calculator jumped between all these structures, which is the likely cause of any warning on its trajectory's energy.", "known_errors": ["Against 15 barriers of small molecules on Ru, Rh, Ir and NiAl, derived from measurements (three are those of functionals that match molecular beams, one of them RPBE), the mean absolute error was 0.41 eV (46% of the mean size) in rev-vdW-DF2, 0.50 (55%) in r²SCAN+rVV10, 0.35 (39%) in optB88-vdW and 0.16 (18%) in RPBE. On average rev-vdW-DF2 put the 7 from the gas 0.56 eV (77%) too low, the 5 splittings on the surface 0.29 eV (31%) too low and the 3 recombinations 0.28 eV (22%) too high. In rev-vdW-DF2, 29 differences between them of over 0.2 eV (0.87 on average) were 58% off, and 86% had the right sign. So rev-vdW-DF2 missed our pass mark (0.2 eV and 25%, with differences under 50% off and 85% right in sign). RPBE met it. Trends between faces are barely tested. No measured case had a halogen, a precursor or a large ligand, or was on Mo or a silicide.", "A random 162 steps were searched again on PET-MAD alone, about three times as hard and from another seed. In rev-vdW-DF2 its top was over 0.1 eV lower (about 14% of a typical barrier) in 24, and that much higher in 11. Only 10 of the lower ones were converged saddles that lead to the products, and those were at most 0.5 eV lower.", "As a test of the program alone, VASP made r²SCAN+rVV10 single points on the same structures for 1099 steps of smaller fragments without spin. Its barriers differed from our DFT code's by a mean 0.004 eV (0.6% of their mean size), and by at most 0.03."], "outcome": "The top is a saddle that was converged on DFT's forces, with a negative curvature along its mode. DFT relaxations from its two sides gave the structures before and after it. Those could stop at 0.05 eV/Å, so either may be a shelf and no true minimum. The Si–H distance is already 1.94 Å in the minimum before this saddle, as such a bond is stretched in the reactant too.", "top_above_the_reactants_eV": {"rev-vdW-DF2": 0.0, "r²SCAN+rVV10": 0.01, "optB88-vdW": 0.0, "RPBE": 0.01, "range": "0.01 eV, of values near zero (0.01 eV without RPBE)"}, "reaction_energy_eV": {"rev-vdW-DF2": -0.77, "r²SCAN+rVV10": -0.98, "optB88-vdW": -0.6, "RPBE": -0.55, "range": "0.43 eV, 59% of their mean size (0.38 eV without RPBE)", "signs": "agree"}, "rates": {"about": "By transition-state theory, at kT/h over the highest in free energy of the top and the two sides, with no tunnelling, diffusion or count of equivalent paths. Where two fragments meet, a constant is per site, and is to be multiplied by both coverages. The adsorbate's atoms vibrate harmonically on a rigid slab, with imaginary modes and those under 50 cm⁻¹ raised to that, which understates the entropy of what is loosely bound.", "°C": [200, 300, 400], "forward": {"rev-vdW-DF2_zero_point_change_to_the_top_eV": -0.02, "rev-vdW-DF2_prefactor_over_the_top_at_300_°C_per_s": "8.0e+12", "log10_rate_constant_per_s": {"rev-vdW-DF2": [13.0, 13.1, 13.1], "r²SCAN+rVV10": [13.0, 13.0, 13.0], "optB88-vdW": [13.0, 13.1, 13.1], "RPBE": [13.0, 13.0, 13.1], "range": [0.0, 0.1, 0.1], "range_without_RPBE": [0.0, 0.1, 0.1]}}, "backward": {"rev-vdW-DF2_zero_point_change_to_the_top_eV": 0.01, "rev-vdW-DF2_prefactor_over_the_top_at_300_°C_per_s": "2.4e+13", "log10_rate_constant_per_s": {"rev-vdW-DF2": [4.8, 6.4, 7.5], "r²SCAN+rVV10": [2.6, 4.6, 5.9], "optB88-vdW": [6.6, 7.9, 8.8], "RPBE": [7.2, 8.4, 9.2], "range": [4.6, 3.8, 3.3], "range_without_RPBE": [4.0, 3.3, 2.9]}}}, "in_rev-vdW-DF2": {"apart": {"SiH2F*": "Si to 3 Rh; H to 1 Rh", "SiHF*": "Si to 4 Rh; H to 3 Rh", "H*": "H to 2 Rh"}, "along_the_path": {"before": {"eV_against_the_top_on_the_structures_mesh": 0.0, "parting_Si2–H4_Å": 1.94, "bonded": "Si to 3 Rh; H to 1 Rh"}, "top": {"eV_against_the_top_on_the_structures_mesh": 0.0, "parting_Si2–H4_Å": 2.18, "bonded": "Si to 3 Rh; H to 1 Rh"}, "after": {"eV_against_the_top_on_the_structures_mesh": -0.15, "parting_Si2–H4_Å": 2.92, "bonded": "Si to 3 Rh; H to 2 Rh"}}, "at_the_top": {"bonds_to_the_slab_Å": {"Si2–Rh(s)": [2.31, 2.33, 2.92], "H4–Rh(s)": [1.61]}, "own_bonds_Å": {"F1–Si2": 1.63, "Si2–H3": 1.5}, "bader_charge_e": 0.49, "bader_charges_e": {"F1": -0.86, "Si2": 2.1, "H3": -0.62, "H4": -0.13}, "work_function_eV": {"clean": 5.15, "with_it": 5.37}, "d_band_centre_of_the_bonded_atoms_when_clean_eV": -1.69, "largest_move_of_a_slab_atom_Å": 0.11, "wavenumbers_cm-1": "225i 50 105 147 215 287 341 562 777 801 1863 2117", "structure_Å": "F1 0.00 0.00 2.57; Si2 0.60 -1.11 1.53; H3 0.68 -2.33 2.39; H4 2.72 -0.64 1.62; Rh(s) -0.23 -1.24 -0.64; Rh(s) 0.11 1.34 0.03; Rh(s) 2.27 -0.42 0.09"}}, "run_times": ["a search for a fragment's poses with the learned potential PET-MAD (76 atoms): 229 s on 16 vCPUs (AMD EPYC).", "a search for a step's saddles with the learned potential PET-MAD (76 atoms): 1,726 s on 16 vCPUs (AMD EPYC).", "rev-vdW-DF2 search for a saddle and its ends in our DFT code, with the learned potential PET-MAD choosing the steps, 5 runs (76 atoms): 162 to 902 s each on 16 vCPUs (AMD EPYC, Intel Xeon).", "rev-vdW-DF2 relaxation of a slab in our DFT code (72 atoms): 34 s on 16 vCPUs (AMD EPYC).", "rev-vdW-DF2 single point on a slab in our DFT code, with a search for lower electronic states, 3 runs (72 to 76 atoms): 25 to 1,108 s each on 16 vCPUs (AMD EPYC, Intel Xeon).", "r²SCAN+rVV10 single point on a slab in our DFT code, with a search for lower electronic states, 2 runs (72 to 76 atoms): 122 to 139 s each on 16 vCPUs (AMD EPYC).", "optB88-vdW single point on a slab in our DFT code, with a search for lower electronic states, 2 runs (72 to 76 atoms): 38 to 76 s each on 16 vCPUs (AMD EPYC).", "RPBE single point on a slab in our DFT code, with a search for lower electronic states, 2 runs (72 to 76 atoms): 29 to 59 s each on 16 vCPUs (AMD EPYC, Intel Xeon).", "searches for saddles and their ends with a learned potential, and not DFT (76 atoms): 19 s on one shared H100.", "rev-vdW-DF2 force constants of an adsorbate by finite differences in our DFT code (76 atoms): 801 s on 16 vCPUs (Intel Xeon)."]}